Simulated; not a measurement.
{"formula": "Gd3InO6", "space_group": "Cmc2_1", "property": "magnetic ground state among collinear orders", "method": {"name": "r²SCAN", "program": "dft", "known_error": "On compounds whose moments are Gd's in our tests, it told rightly whether a magnet has a net moment or is an antiferromagnet in 74 of 88, and gave a net moment to 14 of the 68 antiferromagnets. Its competing phases and elements may have used one too. Put on one zero, their energies agreed within 0.13 meV per atom in nine of ten, but about one magnetic run in fifty ended in another state."}, "notes": ["The moments are spins alone, and a site's is that within a sphere whose radius is about 0.4 of its atom's shortest bond.", "A label such as Gd1 counts that element's sites, in the structure's order.", "The gap in r²SCAN is typically 20 to 30% too narrow, by our tests."], "caution": "Some of these results are doubtful; see the notes after them.", "structure": {"cell": {"a": 9.037, "b": 11.318, "c": 5.633}, "sites": [["Gd", "4a", 0, 0.1014, 0], ["Gd", "8b", 0.1957, 0.3939, 0.0521], ["In", "4a", 0, 0.3166, 0.5689], ["O", "4a", 0, 0.2807, 0.2169], ["O", "4a", 0, 0.4734, 0.7641], ["O", "8b", 0.1604, 0.0176, 0.2757], ["O", "8b", 0.1635, 0.2347, 0.7705]], "relaxed_in": "r²SCAN", "starting_structure": "a calculated one from the Alexandria database"}, "values": {"magnetic_order": "antiferromagnetic", "kind_of_order_is_decided_in_this_method": false, "net_moment_μB_per_formula_unit": 0.0, "site_moments_μB": {"Gd1": [6.87, -6.87], "Gd2": [6.85, -6.85]}, "list_of_orders": [{"order": "the ground state's order (spins opposed in none of the Gd2–Gd2 pairs at 3.54 Å, all of the Gd1–Gd2 pairs at 3.63 Å, all of the Gd1–Gd1 pairs at 3.63 Å, all of the Gd2–Gd2 pairs at 4.42 Å and all at 5.12 Å)", "energy_meV_per_magnetic_atom": -3.3}, {"order": "spins opposed in none of the Gd2–Gd2 pairs at 3.54 Å, all of the Gd1–Gd2 pairs at 3.63 Å, none of the Gd1–Gd1 pairs at 3.63 Å, none of the Gd2–Gd2 pairs at 4.42 Å and none at 5.12 Å", "energy_meV_per_magnetic_atom": -3.1}, {"order": "spins opposed in none of the Gd2–Gd2 pairs at 3.54 Å, none of the Gd1–Gd2 pairs at 3.63 Å, all of the Gd1–Gd1 pairs at 3.63 Å, none of the Gd2–Gd2 pairs at 4.42 Å and all at 5.12 Å", "energy_meV_per_magnetic_atom": -3.1}, {"order": "parallel spins", "energy_meV_per_magnetic_atom": 0}]}, "ground_state": {"method": "r²SCAN", "program": "dft", "energy_above_hull_meV_per_atom": 45}, "notes_on_the_results": {"notes": ["By their coarse meshes of k-points, the list's energies can be several meV off.", "Another structure of this formula, one from the Materials Project in space group R-3, lies 37 meV per atom below the crystal.", "The magnetic order is undecided, since the lowest states are too close to rank with confidence. One of them has a net moment of 7.0 μB per formula unit, and the values are for another. Spins are parallel out to 3.54 Å, and opposed in all of the Gd1–Gd2 pairs at 3.63 Å and in all of the Gd1–Gd1 pairs at 3.63 Å. The spins form alternating (010) layers, 2.4 to 3.3 Å apart. The pairs that O bridges at over 140° are Gd–O–Gd at 5.12 Å (164°), all opposed.", "This is the lowest state found from 19 collinear starts. The list's distances and energies, per Gd, are from rougher runs with fewer k-points, on the structure relaxed from parallel spins. With the full k-points, and relaxed only where that promised a gain, this state lies 3.3 meV per Gd below parallel spins. Relaxing this order promised next to no gain, so its structure is the one to which the parallel start relaxed. The gap depends on the order: in r²SCAN and on the same k-points, another state, with a net moment of 7.0 μB per formula unit, has a gap that is 0.07 eV wider. The list leaves out further states, from −3.1 up."]}}